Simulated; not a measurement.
{"formula": "TaP4S6Cl5", "space_group": "P-1", "property": "orbital make-up of the electronic states", "method": {"name": "r²SCAN+rVV10, with Löwdin's projections of the states", "program": "our DFT code", "known_error": "In our tests on 61 crystals, our DFT code and VASP agreed within 0.05 eV on a centre and 1 point on a share nine times in ten, but another choice of orbitals often changes a share by 10 to 60% of itself, and typically moves a centre by 0.1 eV, or by 0.3 for an early metal's d and 0.7 for a metal's p."}, "notes": ["Our DFT code projects the states on free atoms' orbitals, made orthogonal by Löwdin's method, and our own script averages over energy, so counts and shares are approximate.", "A shell's centre is the mean energy of the middle 80% of its filled states, over all its element's atoms, and its marks are the means around their 10% and 90% points. Its count includes its share of the bonds, so a formally empty shell has one too.", "Energies are from the valence-band top, and states are counted down to −17 eV. A shell may have gaps between its marks, so its centre is a mean and needn't be a level. Weight in a distant band can pull a mark far out, and the centre too.", "The shares of the highest filled and the lowest empty state are means over any states that are degenerate with them. Those within 0.3 eV can differ, since a flatter band nearby can outweigh that state.", "The rest of the states lies in shells that aren't named, such as most elements' outer s, or in no orbital, as between the atoms. Most metals' empty p shells aren't projected on, so their neighbours' counts and shares take in part of that weight.", "These states are calculated without spin–orbit coupling, which would split Ta 5d.", "The remaining notes are on the crystal's structure and ground state.", "In a crystal of molecules, the gap in r²SCAN+rVV10 was typically 35 to 45% narrower than by G₀W₀ in our tests."], "values": {"filled_shells": {"Ta 5d": {"electrons_per_atom": 3.3, "centre_eV": null, "lower_mark_eV": null, "upper_mark_eV": -2.7}, "P 3p": {"electrons_per_atom": 3.0, "centre_eV": null, "lower_mark_eV": null, "upper_mark_eV": -0.5}, "S 3p": {"electrons_per_atom": 4.3, "centre_eV": -2.68, "lower_mark_eV": null, "upper_mark_eV": -0.4}, "Cl 3p": {"electrons_per_atom": 5.3, "centre_eV": -2.58, "lower_mark_eV": -4.3, "upper_mark_eV": -1.1}}, "shares_within_0.3_eV_of_the_valence_band_top_percent": {"S 3p": 55, "P 3p": 32, "Cl 3p": 6, "Ta 5d": 1, "the rest": 7}, "shares_within_0.3_eV_of_the_conduction_band_bottom_percent": {"Ta 5d": 65, "Cl 3p": 25, "P 3p": 3, "S 3p": 2, "the rest": 6}, "shares_of_the_highest_filled_state_percent": {"S 3p": 45, "P 3p": 41, "Cl 3p": 5, "the rest": 9}, "shares_of_the_lowest_empty_state_percent": {"Ta 5d": 64, "Cl 3p": 21, "P 3p": 5, "S 3p": 3, "the rest": 7}}, "structure": {"cell": {"a": 6.772, "b": 10.998, "c": 11.258, "alpha": 101.06, "beta": 95.65, "gamma": 103.7}, "sites": [["Ta", "2i", 0.0168, 0.2644, 0.1427], ["P", "2i", 0.2278, 0.1653, 0.5449], ["P", "2i", 0.4462, 0.8031, 0.5097], ["P", "2i", 0.4448, 0.8749, 0.2283], ["P", "2i", 0.4659, 0.5765, 0.2834], ["S", "2i", 0.2258, 0.3523, 0.641], ["S", "2i", 0.2489, 0.0604, 0.6823], ["S", "2i", 0.2944, 0.8868, 0.3842], ["S", "2i", 0.315, 0.6035, 0.4355], ["S", "2i", 0.391, 0.6721, 0.1503], ["S", "2i", 0.4189, 0.3916, 0.2072], ["Cl", "2i", 0.0127, 0.6935, 0.6477], ["Cl", "2i", 0.0593, 0.5432, 0.8651], ["Cl", "2i", 0.0827, 0.2402, 0.9421], ["Cl", "2i", 0.1713, 0.1014, 0.1711], ["Cl", "2i", 0.3127, 0.8625, 0.9095]], "relaxed_in": "r²SCAN+rVV10", "starting_structure": "a calculated one from the Materials Project"}, "ground_state": {"method": "r²SCAN+rVV10", "program": "our DFT code", "energy_above_hull_meV_per_atom": 3, "magnetic_order": "none"}, "notes_on_the_results": {"notes": ["Part of Ta 5d lies far down, among the s bands, which pull its lower mark down to −12.5 eV, and can pull its centre too, which comes out at −4.44 eV, so neither is given as a value.", "Part of P 3p lies far down, among the s bands, which pull its lower mark down to −13.0 eV, and can pull its centre too, which comes out at −4.74 eV, so neither is given as a value.", "Part of S 3p lies far down, among the s bands, which pull its lower mark down to −7.3 eV, so that isn't given as a value."]}, "run_times": {"this_property": ["Our DFT code, r²SCAN+rVV10 single point with density of states (32 atoms, 36 k-points, 270-point k-mesh for the density of states): 75 s on 16 vCPUs (AMD EPYC)."]}}